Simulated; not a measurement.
{"formula": "KGaCl4", "space_group": "Pnma", "property": "spin–orbit splittings at the band edges", "method": {"name": "r²SCAN with spin–orbit coupling", "program": "dft", "known_error": "In our tests on 11 semiconductors with no atom heavier than tellurium, r²SCAN's split-off energies were typically 5% under the measured ones (in Carrier and Wei, arXiv:cond-mat/0403409), while its gaps are usually too narrow, and its spin splittings have had only one test against measurement (Sakano et al., arXiv:1205.3005)."}, "notes": ["The bands, and so the gap, were made self-consistent with spin–orbit coupling, with no atom moved.", "The crystal has an inversion, which with time reversal keeps every level twofold, so no band's spins are split.", "Coordinates of k are in the reciprocal axes of the conventional cell.", "The remaining notes are on the crystal's structure and ground state.", "The gap of a halide in r²SCAN+rVV10 is typically 25 to 35% too narrow, by our tests."], "structure": {"cell": {"a": 10.29, "b": 7.007, "c": 9.411}, "sites": [["K", "4c", 0.1975, 0.25, 0.218], ["Ga", "4c", 0.0587, 0.25, 0.6851], ["Cl", "4c", 0.2378, 0.25, 0.5621], ["Cl", "4c", 0.3855, 0.25, 0.9476], ["Cl", "8d", 0.0583, 0.5018, 0.8218]], "relaxed_in": "r²SCAN+rVV10", "starting_structure": "a calculated one from the Materials Cloud three-dimensional crystals database, as copied in the data set Massive Atomic Diversity"}, "values": {"r²SCAN_gap_without_the_coupling_eV": 5.16, "r²SCAN_gap_with_the_coupling_eV": 5.15, "valence_top_at": "near k = (0, 0, 0.17)", "conduction_bottom_at": "Γ", "valence_spin_splitting_meV": 0, "valence_spin_splitting_coefficient_α_eV_Å": 0, "conduction_spin_splitting_meV": 0, "conduction_spin_splitting_coefficient_α_eV_Å": 0}, "ground_state": {"method": "r²SCAN+rVV10", "program": "dft", "energy_above_hull_meV_per_atom": 9, "magnetic_order": "none"}, "notes_on_the_results": {"notes": ["Without the coupling, neither edge is a threefold level that lies clear of the other bands, so no split-off energy is given.", "The remaining notes are on the crystal's structure and ground state.", "The crystal lies 9 meV per atom above another structure of this formula, a measured one (COD 2201772) in space group P2_1/c."]}, "run_times": {"this_property": ["r²SCAN single point (24 atoms, 16 k-points): 23 s on 4 vCPUs (AMD EPYC).", "r²SCAN single point (24 atoms, 60 k-points): 12 s on 16 vCPUs (AMD EPYC).", "r²SCAN single point with band energies (24 atoms, 16 k-points, bands at 40 k-points): 15 s on 16 vCPUs (AMD EPYC).", "r²SCAN single point with band energies (24 atoms, 16 k-points, bands at 4 k-points): 22 s on 4 vCPUs (AMD EPYC).", "r²SCAN+SOC single point with band energies (24 atoms, 16 k-points, with a search for the band edges over many further k-points): 26 s on 16 vCPUs (AMD EPYC).", "Together these used 17 vCPU-minutes."]}}